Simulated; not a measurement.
{"material": "amorphous SiO₂/largely crystalline HfO₂ with an oxide layer of 75% Dy and 25% Ti", "family": "dipole layers between amorphous silica and largely crystalline hafnia", "design": {"dopant": "Dy", "codopant": "Ti", "share": 25}, "added_cations_1e14_per_cm2": {"Dy": 5.44, "Ti": 1.81}, "method": "Learned potentials made this structure. NEP89 quenched the two films, and PET-MAD relaxed them, and then, with every mass set to 25 u, melted the middle of the stack at 5000 K, held it at 3200 K for 4.5 ps, cooled it to 1400 K in 9 ps and then to 100 K, and relaxed it. r²SCAN in our DFT code at 500 eV (PAW, Γ point, dipole correction) then relaxed it for up to 12 steps, towards 0.12 eV/Å. Atoms tagged 0 stayed where the potentials put them, and those tagged 2 moved as one body. The undoped stacks' and crystalline oxides' values were calculated beforehand in our DFT code, with the same PAW files. A threshold shift is the vacuum step of a blank, which is the same stack with a layer of HfO₂, less this stack's. The learned potential is poor for open 4f shells, so it melted Y in place of Dy, and only the DFT relaxation tells the two apart. There Dy is trivalent, with its 4f electrons held in the core, so their levels are left out of the gap.", "check_against_measurements": "This method missed its check: for six elements, differences between mean shifts were 0.32 V off, where 0.25 was allowed and predicting no change gives 0.44. That supports a large change's direction, and not its size. The other quantities are unchecked. Measured with Dy alone, in other stacks: about −0.25 V from a 1 nm cap, of which an unknown share reached the interface (Van Elshocht et al., Journal of Vacuum Science and Technology B 27, 209, 2009). Measured with Ti alone, in other stacks: about +0.25 V for 1 nm of its oxide (Maeng et al., Applied Physics Letters 96, 082905, 2010).", "limits": "There is no silicon channel, gate metal or fixed charge, and the layer was put at the interface by hand. The potentials have no explicit long-range electrostatics. PET-MAD's energies favour large dipoles more than r²SCAN's do, so it probably exaggerates differences between layers. The slab's free faces can set its gap. The melt's height is fixed by an assumed volume for each oxide, which the added thickness mostly repeats.", "note": "This is one small glass. Its step scatters from glass to glass by 0.6 to 1.2 V, depending on the layer, so only the mean of many is a prediction. A state's shares are as our DFT code divides it among the atoms, and another division would give other shares.", "caution": "Some of these results are doubtful; see the notes after them.", "zero_of_the_shifts": "The blank only adds HfO₂ to HfO₂, which should shift nothing, yet its vacuum step lies 0.26 ± 0.05 V from that of the stack with no layer, for an unknown cause. So the zero of these shifts is unsure by about that much, and those from the blank were mostly more negative than the measured ones. This layer's mean shift is negative from the blank and positive from the stack with no layer, so the calculation doesn't show which way it moves a threshold.", "threshold_shift_of_all_cells_V": {"mean": -0.188, "standard_error": 0.069, "cells": 127, "mean_from_the_stack_with_no_layer": 0.077}, "r2SCAN": {"vacuum_step_hafnia_less_silica_eV": -1.373, "slab_gap_eV": 3.086, "highest_filled_state_shares": {"O": 0.95, "Si": 0.0, "Hf": 0.05, "Dy": 0.0, "Ti": 0.0}, "lowest_empty_state_shares": {"O": 0.19, "Si": 0.0, "Hf": 0.03, "Dy": 0.01, "Ti": 0.77}, "threshold_shift_V": -0.627, "largest_force_left_eV_per_angstrom": 0.099, "dopants": {"Dy": {"effective_coordination_number": 5.04, "oxygen_bond_angstrom": 2.231, "share_of_its_oxygens_on_Si": 0.42, "share_of_its_oxygens_on_Hf": 0.62}, "Ti": {"effective_coordination_number": 4.44, "oxygen_bond_angstrom": 1.878, "share_of_its_oxygens_on_Si": 0.1, "share_of_its_oxygens_on_Hf": 0.7}}, "Si_O_Si_bridges": 41, "oxygens_on_one_Si": 14, "O_O_bonds": 0}, "HSE06_on_that_structure": {"vacuum_step_hafnia_less_silica_eV": -1.51, "slab_gap_eV": 4.468}, "structure_from_the_learned_potentials": {"cell_angstrom": [10.5, 10.5, 29.0], "elements": "O O O O Si O O Si O O O Si O O Si O O Si O O O O O O O O O O Si O Si O Si O O Si O Si O O O O Si O Si O O Si O O Si Si Si O O Si O O O O O Si Si O Si Si O Si Si Si O O O O O O O O O O O Hf Hf O Hf Hf O O O O O O O O O O O O O Hf O Hf O Hf O O O Hf O O O O Hf O O O O O Hf O Hf O Hf Hf Hf Hf Hf Hf Hf Hf O O O Hf Hf O O Hf O O O Hf O Hf O O Dy O Ti O O Dy Dy Dy O Dy Dy O O O Ti O O O O", "tags": "101111010100111100110011010010011000100010010101010101110000000101001001112111112221212111222121222222121211122211112212112111112122122222221112111111111111111111111", "positions_angstrom": [[0.892, 1.947, 9.897], [8.316, 8.392, 5.502], [1.717, 2.368, 16.702], [2.147, 0.62, 12.291], [2.697, 2.113, 15.412], [7.061, 5.414, 11.907], [6.318, 6.711, 5.323], [6.393, 4.122, 12.669], [1.421, 1.264, 5.577], [6.425, 0.977, 10.264], [6.534, 1.057, 6.002], [5.37, 5.598, 6.015], [5.482, 8.994, 10.339], [2.439, 5.048, 11.582], [9.416, 8.804, 11.204], [0.022, 2.563, 12.304], [9.181, 1.003, 5.643], [1.27, 0.757, 8.874], [9.969, 9.929, 12.235], [8.842, 1.388, 10.744], [0.269, 9.429, 5.778], [5.67, 9.144, 5.81], [8.438, 7.75, 12.186], [4.318, 5.0, 9.631], [2.613, 5.385, 7.618], [4.835, 4.137, 12.185], [7.86, 4.992, 8.179], [8.038, 2.604, 7.36], [4.025, 5.146, 11.213], [3.978, 0.631, 5.778], [2.709, 4.539, 6.234], [8.949, 6.091, 10.197], [4.838, 8.28, 11.66], [3.137, 3.019, 6.531], [5.168, 0.045, 8.075], [8.206, 8.943, 8.402], [1.626, 10.02, 9.886], [0.126, 0.5, 6.161], [1.202, 4.577, 5.642], [2.591, 0.856, 7.947], [1.769, 2.37, 14.131], [9.595, 8.329, 7.824], [6.825, 8.054, 6.084], [4.448, 6.7, 11.623], [2.78, 1.459, 6.446], [3.943, 0.617, 10.363], [8.992, 4.563, 5.84], [8.518, 6.102, 11.752], [10.44, 6.802, 5.849], [7.064, 2.722, 12.216], [10.389, 5.257, 6.322], [2.725, 10.35, 11.06], [3.793, 6.082, 8.459], [0.084, 7.949, 10.619], [9.566, 3.729, 10.01], [7.414, 1.283, 11.507], [3.939, 5.173, 5.346], [8.042, 10.459, 7.837], [7.034, 8.044, 7.713], [0.086, 0.824, 7.773], [4.993, 6.322, 7.416], [9.786, 8.22, 6.208], [7.77, 4.099, 6.83], [8.34, 9.12, 10.005], [9.235, 4.966, 9.049], [5.284, 0.003, 9.692], [6.305, 4.276, 6.171], [5.329, 0.082, 6.452], [10.089, 2.408, 10.751], [7.97, 1.132, 6.725], [10.423, 5.112, 7.957], [3.158, 7.322, 9.212], [7.117, 3.028, 19.293], [9.603, 3.632, 19.996], [5.69, 7.107, 23.623], [3.276, 5.196, 17.541], [6.212, 8.071, 18.887], [9.578, 10.292, 19.948], [4.422, 0.133, 20.032], [3.119, 0.534, 15.587], [8.453, 1.856, 21.86], [1.733, 8.853, 23.249], [4.319, 0.104, 22.15], [4.029, 7.127, 20.026], [9.566, 3.606, 22.15], [7.108, 7.269, 17.17], [5.731, 5.35, 21.667], [5.774, 5.81, 17.151], [7.124, 0.427, 19.671], [10.059, 1.122, 15.237], [8.132, 7.102, 23.675], [2.88, 0.104, 23.673], [3.204, 5.354, 21.861], [7.197, 10.15, 15.508], [0.439, 7.106, 23.621], [4.36, 3.469, 20.016], [5.69, 3.603, 23.624], [0.482, 8.852, 21.664], [2.88, 3.603, 23.677], [1.732, 5.353, 23.249], [8.131, 0.103, 23.673], [6.985, 8.852, 23.25], [0.334, 9.601, 17.35], [1.733, 1.851, 23.249], [2.265, 9.123, 18.783], [0.481, 5.354, 21.663], [4.308, 9.296, 17.144], [4.243, 8.895, 19.155], [9.28, 7.385, 19.998], [3.203, 1.855, 21.86], [8.455, 8.853, 21.86], [8.452, 5.355, 21.859], [0.36, 8.706, 19.235], [7.265, 7.295, 15.184], [2.076, 7.611, 15.992], [0.745, 6.778, 18.515], [8.131, 3.605, 23.676], [5.731, 1.846, 21.667], [1.533, 5.714, 16.761], [0.48, 1.845, 21.665], [0.548, 0.721, 13.405], [8.394, 8.895, 17.863], [6.983, 1.852, 23.251], [7.719, 9.072, 19.805], [2.269, 9.474, 16.582], [9.769, 5.451, 19.061], [8.659, 1.901, 19.479], [7.46, 8.988, 13.816], [4.318, 3.605, 22.153], [5.476, 1.89, 19.537], [2.88, 7.103, 23.674], [5.731, 8.851, 21.666], [5.29, 1.709, 17.639], [9.569, 0.104, 22.148], [6.983, 5.353, 23.251], [3.203, 8.854, 21.86], [0.44, 3.606, 23.619], [4.318, 7.106, 22.15], [5.691, 0.105, 23.622], [0.439, 0.104, 23.621], [0.174, 4.351, 17.592], [9.135, 10.193, 16.327], [10.373, 6.408, 15.523], [9.569, 7.104, 22.148], [9.207, 1.634, 17.557], [7.391, 0.147, 12.661], [5.258, 0.617, 15.992], [4.195, 2.724, 15.351], [10.423, 2.676, 16.447], [9.356, 8.885, 14.779], [5.653, 8.546, 13.015], [1.031, 4.441, 13.349], [1.938, 7.212, 10.987], [4.794, 5.347, 19.129], [8.403, 5.89, 17.682], [8.516, 5.358, 14.955], [4.494, 4.83, 15.607], [9.937, 3.731, 15.109], [2.37, 4.974, 15.043], [1.3, 9.642, 14.654], [0.621, 7.856, 14.591], [6.482, 4.413, 14.27], [9.426, 5.389, 12.884], [1.177, 7.038, 13.16], [3.29, 8.921, 11.682]]}, "structure_after_r2SCAN": {"cell_angstrom": [10.5, 10.5, 29.0], "elements": "O O O O Si O O Si O O O Si O O Si O O Si O O O O O O O O O O Si O Si O Si O O Si O Si O O O O Si O Si O O Si O O Si Si Si O O Si O O O O O Si Si O Si Si O Si Si Si O O O O O O O O O O O Hf Hf O Hf Hf O O O O O O O O O O O O O Hf O Hf O Hf O O O Hf O O O O Hf O O O O O Hf O Hf O Hf Hf Hf Hf Hf Hf Hf Hf O O O Hf Hf O O Hf O O O Hf O Hf O O Dy O Ti O O Dy Dy Dy O Dy Dy O O O Ti O O O O", "tags": "101111010100111100110011010010011000100010010101010101110000000101001001112111112221212111222121222222121211122211112212112111112122122222221112111111111111111111111", "positions_angstrom": [[0.891, 1.956, 9.88], [8.316, 8.392, 5.502], [1.754, 2.544, 16.589], [2.17, 0.715, 12.257], [2.677, 2.262, 15.266], [6.99, 5.487, 11.779], [6.318, 6.711, 5.323], [6.377, 4.186, 12.571], [1.421, 1.264, 5.577], [6.41, 1.021, 10.194], [6.534, 1.057, 6.002], [5.37, 5.598, 6.015], [5.463, 9.016, 10.336], [2.382, 5.105, 11.499], [9.405, 8.84, 11.142], [-0.041, 2.59, 12.253], [9.181, 1.003, 5.643], [1.27, 0.757, 8.874], [9.943, 9.976, 12.161], [8.827, 1.393, 10.658], [0.269, 9.429, 5.778], [5.67, 9.144, 5.81], [8.44, 7.787, 12.128], [4.323, 5.015, 9.625], [2.613, 5.385, 7.618], [4.789, 4.194, 12.184], [7.86, 4.992, 8.179], [8.038, 2.604, 7.36], [3.976, 5.184, 11.192], [3.978, 0.631, 5.778], [2.709, 4.539, 6.234], [8.971, 6.112, 10.175], [4.801, 8.309, 11.648], [3.137, 3.019, 6.531], [5.168, 0.045, 8.075], [8.206, 8.943, 8.402], [1.634, 10.03, 9.893], [0.126, 0.5, 6.161], [1.202, 4.577, 5.642], [2.591, 0.856, 7.947], [1.722, 2.507, 14.01], [9.595, 8.329, 7.824], [6.825, 8.054, 6.084], [4.392, 6.737, 11.618], [2.78, 1.459, 6.446], [3.948, 0.646, 10.347], [8.992, 4.563, 5.84], [8.469, 6.142, 11.706], [10.44, 6.802, 5.849], [7.052, 2.804, 12.084], [10.389, 5.257, 6.322], [2.733, 10.399, 11.054], [3.793, 6.082, 8.459], [0.057, 8.019, 10.493], [9.557, 3.741, 9.999], [7.398, 1.344, 11.423], [3.939, 5.173, 5.346], [8.042, 10.459, 7.837], [7.034, 8.044, 7.713], [0.086, 0.824, 7.773], [4.993, 6.322, 7.416], [9.786, 8.22, 6.208], [7.77, 4.099, 6.83], [8.282, 9.147, 9.996], [9.235, 4.966, 9.049], [5.278, 0.018, 9.679], [6.305, 4.276, 6.171], [5.329, 0.082, 6.452], [10.069, 2.41, 10.702], [7.97, 1.132, 6.725], [10.423, 5.112, 7.957], [3.178, 7.352, 9.172], [6.992, 3.206, 19.051], [9.494, 3.776, 19.749], [5.593, 7.269, 23.35], [3.311, 5.324, 17.335], [6.164, 8.24, 18.629], [9.484, 10.466, 19.703], [4.303, 0.296, 19.761], [3.039, 0.674, 15.423], [8.355, 2.018, 21.588], [1.635, 9.014, 22.976], [4.222, 0.266, 21.877], [3.996, 7.263, 19.764], [9.469, 3.768, 21.877], [7.088, 7.419, 16.958], [5.633, 5.512, 21.394], [5.791, 5.944, 16.924], [7.018, 0.58, 19.433], [10.107, 1.208, 15.126], [8.034, 7.264, 23.402], [2.783, 0.265, 23.401], [3.106, 5.516, 21.589], [7.151, 10.174, 15.41], [0.342, 7.267, 23.348], [4.256, 3.616, 19.741], [5.593, 3.765, 23.352], [0.385, 9.014, 21.391], [2.783, 3.765, 23.404], [1.634, 5.515, 22.976], [8.034, 0.265, 23.4], [6.887, 9.014, 22.978], [0.312, 9.774, 17.141], [1.635, 2.013, 22.976], [2.208, 9.22, 18.562], [0.383, 5.516, 21.39], [4.267, 9.407, 16.901], [4.184, 9.037, 18.908], [9.21, 7.516, 19.759], [3.106, 2.017, 21.588], [8.357, 9.015, 21.587], [8.354, 5.516, 21.586], [0.28, 8.849, 18.985], [7.278, 7.349, 14.984], [2.04, 7.696, 15.818], [0.708, 6.923, 18.297], [8.034, 3.767, 23.404], [5.633, 2.007, 21.394], [1.547, 5.824, 16.6], [0.383, 2.006, 21.392], [0.533, 0.795, 13.317], [8.434, 8.986, 17.69], [6.886, 2.014, 22.978], [7.648, 9.246, 19.568], [2.232, 9.572, 16.376], [9.745, 5.599, 18.857], [8.529, 2.071, 19.258], [7.466, 9.042, 13.71], [4.22, 3.767, 21.88], [5.354, 2.033, 19.251], [2.783, 7.265, 23.402], [5.634, 9.013, 21.394], [5.356, 1.792, 17.348], [9.472, 0.266, 21.875], [6.886, 5.515, 22.978], [3.106, 9.015, 21.587], [0.343, 3.767, 23.346], [4.221, 7.267, 21.878], [5.593, 0.266, 23.35], [0.342, 0.266, 23.348], [0.164, 4.477, 17.426], [9.084, 10.345, 16.193], [10.364, 6.468, 15.361], [9.471, 7.266, 21.875], [9.139, 1.774, 17.36], [7.346, 0.238, 12.598], [5.199, 0.699, 15.703], [4.184, 2.838, 15.161], [10.447, 2.781, 16.325], [9.347, 9.005, 14.675], [5.612, 8.594, 12.998], [0.953, 4.543, 13.246], [1.91, 7.284, 10.902], [4.836, 5.486, 18.915], [8.394, 6.024, 17.438], [8.469, 5.381, 14.963], [4.484, 4.946, 15.399], [9.928, 3.791, 14.983], [2.354, 5.071, 14.876], [1.305, 9.685, 14.472], [0.565, 7.925, 14.438], [6.51, 4.458, 14.166], [9.322, 5.415, 12.858], [1.099, 7.072, 13.014], [3.261, 8.961, 11.678]]}, "notes_on_the_results": {"known_limit": "Where our DFT code holds a lanthanide's 4f shell in the core, it uses pslibrary's PAW files with an added f projector. That projector was set by agreement with VASP, so a repeat in VASP isn't wholly independent. "}, "run_times": ["melt and quench of 2 cells with the learned potential PET-MAD, 64 runs (165 atoms): 1,990 to 5,839 s each on 4 vCPUs (AMD EPYC, Intel Xeon).", "r²SCAN relaxation in our DFT code, 128 runs (165 atoms): 114 to 1,464 s each on 16 vCPUs (AMD EPYC, Intel Xeon).", "HSE06 single point in our DFT code, 4 runs (165 atoms): 517 to 882 s each on 16 vCPUs (AMD EPYC)."]}